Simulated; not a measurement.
{"formula": "Y5Se2S5", "space_group": "C2/m", "property": "optical response and colour of a metal", "method": {"name": "r²SCAN", "program": "dft", "known_error": "In our tests on 21 metals, its reflectance near 633 nm missed the measured one by 4 percentage points in the median, but by 19 to 28 in copper, TiN and AuAl₂, and in an earlier test by 38 in VN."}, "notes": ["The spectrum is that of independent particles, without local fields or spin–orbit coupling. The free electrons' damping isn't calculated, but taken as 0.1 eV. The transitions between bands are smeared by 0.1 eV, and their lifetimes, which would smooth peaks and dips, are left out.", "A reflectance is a flat surface's at normal incidence, and the colour is that of its mirror reflection in daylight. They and ε are means over polarisations. The film is free-standing and has that mean ε, and the sunlight is AM1.5G. The sphere is far smaller than the wavelength, and a value for a range is a mean over photon energy.", "The lowest plasmon is taken as the first energy at which ε₁ rises through zero with an ε₂ under 2, or under 5 if that zero is sharp. The strongest peak of energy loss can lie far higher."], "values": {"unscreened_plasma_energy_of_free_electrons_eV": 2.1, "least_unscreened_plasma_energy_over_polarisations_eV": 0.85, "polarisation_of_plasmon_and_onset": "in the direction in which the crystal conducts best", "lowest_plasmon_eV": 1.22, "interband_onset_eV": 1.54, "width_of_clear_window_above_plasmon_eV": 0.32, "reflectance_percent": {"450 nm": 22, "550 nm": 17, "633 nm": 14, "650 nm": 14}, "permittivity_at_633_nm": {"ε1": 4.7, "ε2": 1.0}, "interband_ε2": {"0.5 eV": 1.5, "0.75 eV": 4.4, "1 eV": 4.2, "1.25 eV": 3.2, "1.5 eV": 2.0, "2 eV": 0.87, "3 eV": 0.97, "5 eV": 8.3}, "colour_CIELAB": {"L*": 48, "a*": 0, "b*": -9, "C*": 9}, "sunlight_absorbed_by_an_opaque_piece_percent": 76, "daylight_through_a_10_nm_film_percent": 87, "width_of_hyperbolic_range_eV": 0.57, "absorption_of_a_small_sphere_in_water_um2_per_um3": {"400 to 700 nm": 2.3, "700 to 1350 nm": 9.8}, "mean_interband_ε2_from_800_to_2500_nm": 3.4}, "structure": {"cell": {"a": 12.983, "b": 3.827, "c": 11.845, "beta": 103.72}, "sites": [["Y", "2a", 0, 0, 0], ["Y", "4i", 0.1142, 0, 0.4287], ["Y", "4i", 0.2908, 0, 0.1846], ["Se", "4i", 0.0418, 0, 0.7814], ["S", "2d", 0, 0.5, 0.5], ["S", "4i", 0.2618, 0, 0.6462], ["S", "4i", 0.3427, 0, 0.9491]], "relaxed_in": "r²SCAN", "starting_structure": "a calculated one from the Alexandria database"}, "ground_state": {"method": "r²SCAN", "program": "dft", "energy_above_hull_meV_per_atom": 24, "magnetic_order": "none"}, "notes_on_the_results": {"notes": ["The free electrons' plasma energy is 2.10 eV (3.3 along b, 1.4 at 9° from a and 0.8 nearly perpendicular to the ab plane). The plasmon is given for light polarised in the direction in which the crystal conducts best. With the transitions between bands, the lowest plasmon lies at 1.22 eV, where that polarisation's ε₁ rises through zero and ε₂, with the free electrons' part, is 1.0.", "Up to 8 eV, the mean ε₂ of the transitions between bands has local peaks of 4.8 at 0.9 eV and 8.7 at 5.2 eV. For light polarised in the direction in which the crystal conducts best, the ε₂ of the transitions between bands first reaches 1 at 1.54 eV. It stays under 1 from the plasmon up to 1.54 eV, which is a clear window of 0.32 eV.", "At 633 nm, depending on the polarisation, the reflectance runs from 12 to 18%, a contrast of 7 points by the unrounded values.", "Between 0.5 and 5 eV, a small sphere of it in water absorbs with its most prominent peak at 1.01 eV, where its cross-section for each volume is 28 μm² per μm³ and ε is −3.5 + 1.5i for the polarisation that absorbs most. The sphere's plasmon needs ε₁ near −3.5 and a small ε₂.", "From 0.34 eV to 0.91 eV the crystal is hyperbolic: ε₁ is negative for one polarisation and positive for another, and in both larger in size than ε₂. The loss matters least at 0.44 eV, where ε is −46 + 12i along b and 8.6 + 2.6i at 42° from c. Its lower end is set by the positive ε₁, and just beyond it ε is 3.5 + 3.8i at 40° from c. Its upper end is set by the positive ε₁, and just beyond it ε is 9.8 + 9.9i along a."]}, "run_times": {"this_property": ["r²SCAN single point with independent-particle optics (12 atoms, 225 k-points, 165 bands, k·p interpolation between the k-points): 43 s on 16 vCPUs (AMD EPYC)."]}}